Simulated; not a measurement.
{"material": "amorphous Sn₇₈Al₂₂ oxide", "family": "amorphous oxide semiconductors", "design": {"base": "Sn", "second": "Al", "second_percent": 22, "third": null, "third_percent": 0, "fourth": null, "fourth_percent": 0}, "nominal_atomic_percent": {"Al": 7.61, "O": 65.4, "Sn": 26.99}, "method": "One cell of this glass, which learned potentials quenched from the melt and DFT then relaxed. One cell's values scatter about the glass's. Springs kept the hot anions from pairing. So fast a quench leaves more disorder than a real glass has, and the composition may really crystallise or unmix. VASP then calculated the cells in r²SCAN+rVV10 at one k-point, without spin. A cell counts as relaxed if no force is over 0.15 eV/Å. A learned potential proposes how the ions follow a strain or a field, and directions in which it slides are pinned. That can leave one cell's modulus a fifth too high. The moduli are Voigt's averages, an upper bound. Neighbours are counted within 1.32 times the cation's usual distance to its three nearest anions, and their means are over the cations. The mean bond length averages each kind of bond's median. The formation energy is from the elements' crystals and molecules, whose runs had their own cutoff and k-meshes, with no correction. The electrons' responses are plain r²SCAN's. The spectrum is of independent electrons on a finer mesh, with the empty bands raised by HSE06's shift. Tauc's line is fitted where α is 30,000 to 200,000 per cm, and no gap is given where it ends well below the cells' lowest transitions. The index is at 633 nm, from ε∞ in a finite field, with that spectrum's dispersion.", "check_against_measurements": {"summary": "Against measurements on dense films and bulk glasses of oxides and oxynitrides, this method's mean error, and its root-mean-square error in a change, were: density 1% low and 5% (45 cases); Young's modulus 18% low and 21% (29 cases); index 1% high and 3% (34 cases); dielectric constant κ 3% low and 37% (76 cases); Tauc gap 13% low and 23% (31 cases, and 1 with no value). Over amorphous materials of all sorts, they were 1% high and 2% for 50 bond lengths, and 1% high and 13% for 53 coordination numbers. No formation energy or thermal conductivity was compared.", "properties": {"density": {"bar": "met", "least_change_taken_as_resolved": "12%"}, "Young's modulus": {"bar": "missed, with an error in a change of 21% (23% among films), against a bar of 11% and 64% for predicting no change", "least_change_taken_as_resolved": "26%"}, "refractive index": {"bar": "missed, with an error in a change of 4.1% among films, against a bar of 3.5% and 19% for predicting no change", "least_change_taken_as_resolved": "7%"}, "dielectric constant κ": {"bar": "missed, with an error in a change of 37% (45% among films), against a bar of 15% and 90% for predicting no change", "least_change_taken_as_resolved": "57%"}, "mean bond length": {"bar": "missed, with an error in a change of 2.7% among films, against a bar of 2% and 22% for predicting no change", "least_change_taken_as_resolved": "4%"}, "mean coordination number": {"bar": "missed, with an error in a change of 13% (15% among films), against a bar of 10% and 69% for predicting no change", "least_change_taken_as_resolved": "17%"}}}, "atoms_in_the_cell": {"Al": 8, "O": 66, "Sn": 27}, "density_g_per_cm3": 5.856, "youngs_modulus_gpa": 135.285, "mean_coordination": 5.429, "mean_bond_length_angstrom": 2.017, "formation_energy_ev_per_atom": -2.014, "static_dielectric_constant": 12.036, "tauc_gap_ev": 2.471, "bulk_modulus_gpa": 117.392, "shear_modulus_gpa": 51.717, "hse06_gap_between_levels_at_gamma_ev": 2.388, "failures": [], "structure_from_the_learned_potential": {"cubic_cell_side_angstrom": 10.832, "positions_angstrom": {"Al": [[7.444, 3.027, 1.73], [2.417, 0.894, 0.074], [3.608, 0.121, 8.354], [8.997, 4.668, 3.497], [7.477, 10.63, 1.289], [4.398, 7.315, 5.378], [5.865, 1.279, 6.518], [10.375, 4.685, 6.093]], "O": [[5.283, 7.936, 9.396], [2.643, 3.135, 6.896], [5.658, 0.148, 0.996], [3.84, 5.755, 8.51], [2.992, 1.846, 1.336], [1.158, 0.668, 4.785], [2.91, 8.224, 5.02], [1.774, 7.1, 7.507], [0.855, 5.748, 5.312], [7.085, 9.129, 0.27], [5.613, 7.282, 4.088], [2.975, 6.594, 2.972], [6.788, 1.589, 4.976], [8.44, 3.983, 8.953], [4.467, 4.583, 3.352], [5.225, 10.413, 8.927], [7.198, 9.909, 2.922], [1.833, 3.129, 4.223], [0.55, 5.306, 2.657], [6.952, 6.567, 1.973], [9.227, 10.224, 0.671], [7.396, 3.98, 3.354], [3.754, 5.655, 5.667], [2.367, 4.445, 1.035], [6.594, 10.428, 6.373], [8.522, 4.408, 6.297], [6.991, 4.097, 0.344], [1.068, 0.759, 7.551], [4.08, 0.746, 6.755], [10.64, 8.971, 6.654], [4.878, 5.674, 0.388], [0.082, 2.237, 1.839], [2.846, 1.428, 9.303], [9.504, 1.174, 8.948], [0.67, 8.327, 3.882], [1.246, 8.349, 1.497], [0.356, 2.663, 10.261], [4.49, 3.406, 9.248], [10.413, 5.536, 10.659], [3.195, 10.085, 0.262], [10.068, 3.717, 4.494], [6.839, 2.007, 7.943], [6.207, 4.943, 7.92], [8.086, 1.575, 0.912], [5.915, 2.309, 2.305], [4.425, 8.221, 1.666], [10.119, 5.974, 7.5], [9.132, 4.243, 1.705], [4.199, 1.8, 4.153], [9.214, 0.937, 3.498], [8.413, 9.533, 8.513], [9.133, 0.911, 6.31], [9.079, 6.435, 3.679], [10.698, 3.271, 7.16], [2.286, 7.109, 10.051], [2.606, 9.474, 8.627], [4.739, 8.177, 6.855], [5.277, 3.105, 6.1], [0.85, 0.069, 10.719], [8.533, 8.871, 4.849], [10.731, 8.247, 9.577], [7.31, 7.415, 6.944], [3.405, 10.375, 3.298], [1.68, 4.513, 9.095], [9.22, 7.513, 1.215], [8.103, 6.752, 9.672]], "Sn": [[1.044, 7.773, 5.783], [4.919, 6.287, 2.238], [2.703, 8.627, 2.95], [3.531, 7.684, 8.382], [10.144, 10.562, 7.601], [3.398, 4.862, 10.278], [8.785, 2.581, 7.478], [8.001, 10.8, 4.746], [5.729, 3.169, 4.136], [7.49, 7.895, 3.498], [0.59, 6.28, 9.005], [9.977, 1.183, 0.165], [10.693, 7.176, 2.514], [2.39, 5.001, 4.013], [5.094, 9.305, 0.019], [8.288, 5.73, 0.54], [0.454, 4.064, 0.961], [4.286, 4.389, 7.196], [2.721, 1.628, 5.477], [6.459, 9.013, 7.783], [8.042, 5.809, 7.748], [8.839, 8.639, 10.267], [6.473, 3.515, 9.313], [0.019, 1.963, 3.835], [4.388, 0.955, 2.324], [1.318, 2.577, 8.408], [1.566, 9.011, 10.452]]}}, "structure_relaxed_by_dft": {"cubic_cell_side_angstrom": 10.828, "positions_angstrom": {"Al": [[7.44, 3.033, 1.724], [2.418, 0.886, 0.075], [3.611, 0.119, 8.349], [8.986, 4.668, 3.506], [7.474, 10.637, 1.287], [4.397, 7.313, 5.375], [5.86, 1.287, 6.521], [10.374, 4.684, 6.091]], "O": [[5.28, 7.926, 9.396], [2.647, 3.134, 6.901], [5.657, 0.151, 0.993], [3.845, 5.756, 8.511], [2.986, 1.838, 1.342], [1.156, 0.653, 4.782], [2.907, 8.217, 5.013], [1.771, 7.102, 7.506], [0.849, 5.745, 5.312], [7.084, 9.127, 0.271], [5.616, 7.276, 4.091], [2.971, 6.589, 2.963], [6.795, 1.602, 4.982], [8.436, 3.976, 8.95], [4.466, 4.58, 3.359], [5.225, 10.405, 8.924], [7.181, 9.907, 2.919], [1.833, 3.124, 4.229], [0.56, 5.306, 2.656], [6.949, 6.573, 1.96], [9.223, 10.223, 0.672], [7.386, 3.985, 3.35], [3.745, 5.655, 5.669], [2.367, 4.429, 1.035], [6.589, 10.432, 6.37], [8.516, 4.414, 6.286], [7.0, 4.104, 0.34], [1.073, 0.77, 7.534], [4.081, 0.743, 6.753], [10.639, 8.982, 6.639], [4.881, 5.651, 0.393], [0.078, 2.231, 1.844], [2.843, 1.42, 9.3], [9.5, 1.177, 8.944], [0.659, 8.324, 3.882], [1.248, 8.347, 1.494], [0.352, 2.668, 10.256], [4.488, 3.395, 9.252], [10.414, 5.534, 10.66], [3.195, 10.074, 0.258], [10.062, 3.712, 4.494], [6.834, 2.001, 7.945], [6.206, 4.941, 7.922], [8.084, 1.581, 0.911], [5.914, 2.309, 2.301], [4.426, 8.213, 1.663], [10.115, 5.969, 7.499], [9.131, 4.246, 1.713], [4.196, 1.794, 4.158], [9.21, 0.916, 3.489], [8.409, 9.534, 8.508], [9.141, 0.915, 6.296], [9.073, 6.433, 3.673], [10.695, 3.274, 7.161], [2.286, 7.101, 10.056], [2.608, 9.472, 8.621], [4.738, 8.18, 6.849], [5.274, 3.105, 6.104], [0.848, 0.067, 10.713], [8.526, 8.863, 4.846], [10.725, 8.249, 9.569], [7.309, 7.415, 6.937], [3.389, 10.373, 3.29], [1.682, 4.514, 9.092], [9.225, 7.515, 1.211], [8.106, 6.75, 9.664]], "Sn": [[1.042, 7.77, 5.779], [4.918, 6.28, 2.235], [2.707, 8.619, 2.942], [3.53, 7.682, 8.375], [10.147, 10.566, 7.6], [3.394, 4.86, 10.277], [8.781, 2.578, 7.468], [7.988, 10.795, 4.742], [5.724, 3.166, 4.136], [7.487, 7.896, 3.488], [0.589, 6.275, 9.005], [9.976, 1.185, 0.169], [10.694, 7.173, 2.51], [2.388, 5.0, 4.018], [5.097, 9.3, 0.019], [8.288, 5.734, 0.542], [0.452, 4.06, 0.968], [4.28, 4.388, 7.198], [2.714, 1.626, 5.481], [6.457, 9.013, 7.778], [8.039, 5.808, 7.745], [8.836, 8.639, 10.263], [6.468, 3.509, 9.313], [0.011, 1.952, 3.842], [4.389, 0.954, 2.326], [1.318, 2.579, 8.408], [1.564, 9.003, 10.444]]}}, "run_times": ["melt and quench on the learned potential PET-MAD-S 1.6, 6 runs (101 to 104 atoms): 5,962 to 11,098 s each on 4 vCPUs (AMD EPYC).", "r²SCAN+rVV10 relaxation in VASP, 6 runs (101 to 104 atoms): 336 to 3,031 s each on 16 vCPUs (AMD EPYC, Intel Xeon).", "r²SCAN response to a field in VASP, 4 runs (101 to 104 atoms): 1,099 to 1,752 s each on 16 vCPUs (AMD EPYC, Intel Xeon).", "r²SCAN+rVV10 force constants in VASP, 4 runs (101 to 104 atoms): 688 to 1,071 s each on 16 vCPUs (AMD EPYC, Intel Xeon).", "r²SCAN+rVV10 elastic constants in VASP, 6 runs (101 to 104 atoms): 899 to 1,753 s each on 16 vCPUs (AMD EPYC, Intel Xeon).", "HSE06 levels in VASP, 4 runs (101 to 104 atoms): 199 to 370 s each on 16 vCPUs (AMD EPYC, Intel Xeon).", "r²SCAN optical spectrum in VASP, 4 runs (101 to 104 atoms): 1,218 to 3,673 s each on 16 vCPUs (AMD EPYC, Intel Xeon).", "r²SCAN response to a field in VASP (again, by damped steps, as the Born charges had missed their sum rule) (104 atoms): 4,516 s on 16 vCPUs (AMD EPYC)."]}